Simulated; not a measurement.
{"formula": "SmMoO4", "space_group": "C2/c", "property": "effective masses", "method": {"name": "r²SCAN+U without spin–orbit coupling or phonons, as the bare bands' conductivity masses, averaged over each edge's carriers at 300 K", "program": "Our DFT code and BoltzTraP2 26.3.1"}, "notes": ["A carrier's mass is the harmonic mean over directions.", "The distance to the next band is the least at one k-point, among the states within 0.1 eV of the edge.", "The masses are averaged over magnetic domains.", "Real 4f levels, which are left out, can lie within the gap, and then take the place of a band edge.", "The moments are held in their order, which a real crystal may have lost at 300 K. Another order, even of nearly the same energy, can halve or double a heavy mass.", "These masses can depend strongly on the U, and with the same U two codes differed by a quarter in one of our tests. Real carriers in such a crystal may hop as small polarons, which are left out.", "The remaining notes are on the crystal's structure and ground state.", "Sm is calculated as trivalent, with its 4f electrons held in the core, so their moment and levels are left out. Its PAW file is pslibrary's, regenerated with an added f projector that was set by agreement with VASP.", "Sm's empty 4f level may really lie below the conduction band, and narrow the gap.", "The gap in r²SCAN+U may be too narrow, but a U on Mo or W can also open a gap in a crystal that is really a metal.", "r²SCAN+U can choose the wrong magnetic order, or give one to a crystal that really has none.", "A U can give moments to a compound with one d electron that really has none, as it does the metal SrVO₃, and VO₂, whose ions really pair."], "caution": "Some of these results are doubtful; see the notes after them.", "structure": {"cell": {"a": 7.058, "b": 11.204, "c": 5.105, "beta": 130.55}, "sites": [["Sm", "4e", 0, 0.1318, 0.25], ["Mo", "4e", 0, 0.5992, 0.25], ["O", "8f", 0.1423, 0.2952, 0.6426], ["O", "8f", 0.2378, 0.4661, 0.1985]], "relaxed_in": "r²SCAN+U (U = 2.7 eV on Mo)", "starting_structure": "a calculated one from the Alexandria database"}, "values": {"electron_mass_mₑ": 1.2, "electron_masses_by_direction_mₑ": {"at 17° from the normal to the ab plane": 0.8, "along b": 1.3, "at 17° from a": 2.1}, "electron_density_of_states_mass_mₑ": 1.2, "effective_density_of_conduction_states_at_300_K_per_cm3": 3.4e+19, "distance_to_the_next_conduction_band_of_its_spin_eV": 0.81, "hole_mass_mₑ": 13, "hole_masses_by_direction_mₑ": {"at 11° from the normal to the bc plane": 8.0, "along b": 17, "at 11° from c": 18}, "hole_density_of_states_mass_mₑ": 13, "effective_density_of_valence_states_at_300_K_per_cm3": 1.1e+21, "distance_to_the_next_valence_band_of_its_spin_eV": 0.08}, "ground_state": {"method": "r²SCAN+U", "program": "our DFT code", "energy_above_hull_meV_per_atom": 0, "magnetic_order_without_4f_moments": "antiferromagnetic"}, "notes_on_the_results": {"notes": ["The magnetic cell is twice as large as the crystal's primitive cell. That folds the bands, so the next band can be the same one, brought from another wavevector.", "The remaining notes are on the crystal's structure and ground state.", "A U works against bonds between atoms of Mo or W, and favours moments in their place. In this crystal, atoms of Mo or W have moments, and their polyhedra share edges or faces. Not all such neighbours really bond. But if these do, their moments, their couplings and the gap may be false, and a form with shorter bonds may be more stable. An oxide may also seem much more stable than it is: of 36 with such moments, the U lowered the energy above the hull in 28, and by over 100 meV per atom in 11."], "on_the_method": {"known_error": "We have no test on magnets or on bands as narrow as its holes', whose masses depend strongly on the functional and the U, and whose real carriers often hop as small polarons."}}, "run_times": {"this_property": ["Our DFT code, r²SCAN+U single point with band energies, 6 runs (24 atoms, 128 k-points, spin-polarised): from 36 s (bands at 1 k-point) to 96 s (bands at 260 k-points) on 16 vCPUs, summing to 5.8 min.", "BoltzTraP2, band interpolation and Boltzmann transport (24 atoms, 6 bands, 606 irreducible k-points): 6 s on 4 vCPUs (AMD EPYC).", "Together these used 92 vCPU-minutes."]}}